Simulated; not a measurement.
{"material": "amorphous Si₅₀La₂₅Zr₂₅ oxide", "nominal_atomic_percent": {"La": 8.7, "O": 65.22, "Si": 17.39, "Zr": 8.7}, "how_its_cells_were_made": "The learned potential PET-MAD-S 1.6 cooled 6 melts of about 100 atoms (starting temperature 3800 to 4100 K) at 83 to 91 K/ps, with its pressure corrected to DFT's, to 45% of their starting temperature, and then to 300 K in a few ps. VASP, in r²SCAN+rVV10 without spin, then relaxed each glass's atoms and volume at 0 K. Springs kept the hot anions from pairing. So fast a quench leaves more disorder than a real glass has, and the composition may really crystallise or unmix.", "cells": 6, "density": {"method": "The volume that VASP's r²SCAN+rVV10 gave after the learned potential's quench.", "known_error": "It was 4% from the measured density (root mean square) in 45 oxide glasses and dense films.", "g_per_cm3": 4.27}, "thermal_conductivity": {"method": "Calculated by the harmonic theory of Allen and Feldman, in r²SCAN+rVV10 without spin, by our plane-wave PAW DFT code. That relaxed each cell's atoms again at its volume, to 0.003 eV/Å, and found its force constants by perturbation theory, at 500 eV and Γ. They were interpolated to 4×4×4 wavevectors, with the long-ranged forces of the Born charges. A mode's diffusivity sums its couplings to the others by the heat flux, and we gave that sum's delta function a Gaussian's standard deviation of 1.2 to 1.3 meV, which is four spacings of the lower half of the modes. The modes have Bose–Einstein statistics, and the structure is frozen at every temperature. Anharmonicity, the long free paths of sound waves, any electrons' heat and a film's interfaces are left out.", "known_error": "It usually reads low, and it failed its check on films. For about 55 bulk oxide glasses at room temperature, it gave a median 0.8 of the measured value, and 0.65 to 1.1 for eight in ten. About a quarter of those were measured as diffusivities, which we multiplied by our own heat capacities. For 19 oxide and nitride films the median was 0.8 too, but that range was 0.5 to 1.6, and it predicted the changes between one laboratory's films no better than assuming none. In–Zn and In–Ga–Zn oxides read 0.45 to 0.75, and no oxide of Hf or Zr could be checked. Other temperatures are nearly unchecked, and the cold values can be much lower still, as Si₃N₄'s was at 100 K.", "numerical_tests": "In tests on three to fourteen oxide cells each, other k-points, a higher cutoff or HSE06 moved the value at 300 K by under 2%. Twice the atoms moved Al₂O₃'s by 2%, and SiO₂'s by −1 ± 8%. VASP's force constants, with our own sum, agreed within 3% in two cells.", "at_300_k_w_per_m_k": 0.693, "its_standard_error_over_the_cells": 0.01, "by_cell_at_300_k_w_per_m_k": {"1": 0.694, "2": 0.669, "3": 0.71, "4": 0.672, "5": 0.683, "6": 0.731}, "thermal_diffusivity_at_300_k_mm2_per_s": 0.335, "by_temperature_w_per_m_k": {"100 K": 0.363, "150 K": 0.491, "200 K": 0.581, "250 K": 0.646, "300 K": 0.693, "400 K": 0.757, "500 K": 0.796, "600 K": 0.821}}, "minimum_thermal_conductivity": {"method": "Cahill and Pohl's formula, for comparison, with the speeds of sound from Voigt's averages of VASP's r²SCAN+rVV10 elastic constants. For those a learned potential proposed how the ions follow a strain.", "known_error": "For about 75 oxides and nitrides, the value at 300 K was a median 1.0 times the measured one, and 0.7 to 1.6 for eight in ten. Such cells' Young's moduli average about a fifth under the measured ones, so the speeds are probably a tenth low.", "longitudinal_and_transverse_speeds_km_per_s": [5.28, 2.84], "at_300_k_w_per_m_k": 0.95, "at_high_temperature_w_per_m_k": 1.1}, "thermodynamics": {"method": "Our harmonic sums over the same r²SCAN+rVV10 modes of our DFT code, at constant volume.", "known_error": "They weren't checked against measurements. They leave out anharmonicity, expansion, the glass transition and the configurational entropy.", "heat_capacity_j_per_g_k": {"100 K": 0.2, "150 K": 0.299, "200 K": 0.377, "250 K": 0.438, "300 K": 0.486, "400 K": 0.554, "500 K": 0.597, "600 K": 0.625}, "vibrational_entropy_at_300_k_j_per_k_and_mole_of_atoms": 18.0, "zero_point_energy_mev_per_atom": 82.9}, "vibrations": {"method": "Our sums over the same harmonic r²SCAN+rVV10 modes and Allen–Feldman diffusivities of our DFT code, with the cells pooled. A participation ratio is 1 where all atoms share a mode's energy equally.", "known_error": "They weren't checked against measurements. In four cells of various glasses, VASP's wavenumbers agreed within about 5 cm⁻¹ (root mean square). So small a cell describes the lowest band poorly, and overstates a localised mode's participation ratio.", "columns": ["per cent of the modes", "their mean diffusivity in mm²/s", "per cent of the conductivity at 300 K", "their mean participation ratio at Γ", "per cent of the infrared intensity at Γ, by the Born charges of every cell"], "by_wavenumber_per_cm": {"0 to 100": [8.4, 0.606, 21.9, 0.2, 1.0], "100 to 200": [16.6, 0.402, 27.8, 0.36, 5.1], "200 to 300": [15.5, 0.303, 18.2, 0.4, 8.8], "300 to 400": [13.1, 0.267, 12.1, 0.37, 10.6], "400 to 500": [11.7, 0.272, 9.5, 0.38, 14.2], "500 to 600": [8.8, 0.247, 5.5, 0.33, 8.4], "600 to 700": [4.1, 0.175, 1.5, 0.2, 4.7], "700 to 800": [3.6, 0.122, 0.7, 0.15, 3.6], "800 to 900": [4.3, 0.079, 0.4, 0.1, 10.5], "900 to 1000": [7.3, 0.178, 1.3, 0.17, 19.2], "1000 to 1100": [5.2, 0.233, 0.9, 0.13, 10.9], "1100 to 1200": [1.3, 0.19, 0.1, 0.05, 2.7], "1200 to 1300": [0.1, 0.056, 0.0, 0.02, 0.2]}}, "dielectric_response": {"method": "Perturbation theory in r²SCAN+rVV10 by our DFT code, on a shifted 2×2×2 mesh, with the ions' part from the harmonic modes at Γ. One soft mode can dominate that part in a cell, so these are medians over every cell.", "known_error": "These weren't themselves checked against measurements. In 356 oxide cells both constants were a median 2% above those of a method in VASP, whose static constant erred by about 25% against measured oxides. That one was 1.6 to 1.8 times too high for five of nine films with much La or Zr, and only 0.4 to 0.6 of the four highest measured constants, those of Nb₂O₅, SrTa₂O₆, LaLuO₃ and a bismuth borate.", "electronic_dielectric_constant": 3.29, "static_dielectric_constant": 12.8, "mean_born_charges_e": {"La": 4.08, "O": -2.08, "Si": 3.38, "Zr": 4.78}}, "run_times": ["r²SCAN+rVV10 relaxation, perturbation theory with a field and Allen–Feldman sums in our DFT code, 6 runs (98 to 103 atoms): 453 to 596 s each on 16 vCPUs (AMD EPYC)."]}